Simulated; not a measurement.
{"formula": "S5I2O18", "space_group": "C2/c", "property": "refractive index and optical absorption", "method": {"name": "r²SCAN+rVV10 by independent particles, moved to HSE06's gap, without excitons, local fields, phonons or spin–orbit coupling", "program": "dft", "known_error": "In our tests on 54 crystals with direct gaps over 1.2 eV, it missed the refractive index measured below the gap by 3% on average, while Abbe numbers were about a quarter too high, and absorption near the edge was often only half the measured."}, "notes": ["Local fields would lower the index and the absorption most for light polarised perpendicular to its layers. In our tests on four layered semiconductors, that index less the one within the layers was 0.2 to 0.6 too high, so a large birefringence may be half the real one, and a small one many times too small or of the wrong sign. If p, d or f levels of I form a band edge, spin–orbit coupling mixes them, which can brighten a weak or forbidden transition, though not one that parity forbids, and can shrink the spread between polarisations.", "The remaining notes are on the crystal's structure and ground state.", "The gap in r²SCAN+rVV10 is typically 20 to 30% too narrow, by our tests."], "caution": "Some of these results are doubtful; see the notes after them.", "structure": {"cell": {"a": 28.927, "b": 5.513, "c": 9.056, "beta": 103.72}, "sites": [["S", "4e", 0, 0.183, 0.25], ["S", "8f", 0.0821, 0.1098, 0.7781], ["S", "8f", 0.2098, 0.456, 0.8271], ["I", "8f", 0.1434, 0.2993, 0.5095], ["O", "8f", 0.0303, 0.3059, 0.373], ["O", "8f", 0.0303, 0.0042, 0.6756], ["O", "8f", 0.0757, 0.1774, 0.9238], ["O", "8f", 0.0897, 0.3062, 0.6789], ["O", "8f", 0.1148, 0.0956, 0.2785], ["O", "8f", 0.1767, 0.4656, 0.1681], ["O", "8f", 0.1913, 0.2422, 0.88], ["O", "8f", 0.2006, 0.3147, 0.4232], ["O", "8f", 0.2418, 0.0232, 0.1789]], "relaxed_in": "r²SCAN+rVV10", "starting_structure": "a calculated one from the Materials Project"}, "values": {"refractive_index_at_long_wavelengths": 1.8, "electronic_permittivity": 3.26, "refractive_index_at_589_nm": 1.84, "refractive_index_at_589_nm_by_polarisation": {"along b": 1.74, "at 41° from a": 1.83, "at 27° from c": 1.95}, "birefringence_at_long_wavelengths": 0.186, "birefringence_at_589_nm": 0.21, "abbe_number": 30, "onset_of_direct_absorption_at_1_per_μm_eV": 4.58, "onset_above_band_gap_eV": 0.23, "onset_of_direct_absorption_at_10_per_μm_eV": 4.97, "direct_absorption_at_589_nm_per_μm": 0, "efficiency_of_an_ideal_solar_cell_0.5_μm_thick_by_direct_absorption_percent": 0.0}, "ground_state": {"method": "r²SCAN+rVV10", "program": "dft", "energy_above_hull_meV_per_atom": 0, "magnetic_order": "none"}, "notes_on_the_results": {"notes": ["Every transition is moved up by 1.05 eV, which makes the least direct gap 4.37 eV, as in HSE06. That is also its band gap, to within 0.02 eV.", "The transition across r²SCAN+rVV10's least direct gap, at Γ, is weak: its Kane energy 2|p|²/m is 0.12 eV, as a mean over polarisations. That is summed over the 2 transitions within about 0.03 eV of the lowest. The first transition at that point whose mean Kane energy is 1 eV or more lies 1.26 eV higher.", "Some polarisation reaches 1 per μm at 4.39 eV, and at 4.76 eV all of them do, a spread of 0.37 eV. The first polarisation lies at 44° from a and the last at 48° from a, 4° apart. In between, the strongest absorption falls back to 1.7 per μm, at 4.53 eV.", "Up to 11 eV, the mean ε₂, smoothed by 0.1 eV, has peaks of 3.4 at 5.7 eV and 3.1 at 7.4 eV.", "Spin–orbit coupling, which is left out, narrows the least direct gap by 0.06 eV, and may move the onsets by as much.", "The onsets share the error of HSE06's gap. In our tests on crystals other than halides to which it gave 4 to 6 eV, HSE06 missed 14 measured band gaps by 0.4 eV on average, nearly always too narrow, and 28 edges of absorption by as much, either way."]}, "run_times": {"this_property": ["HSE06 single point with band energies (50 atoms, 10 k-points, bands at 6 k-points): 41 s on 32 vCPUs (AMD EPYC).", "r²SCAN+rVV10 single point with independent-particle optics (50 atoms, 25 k-points, 321 bands, k·p interpolation between the k-points): 66 s on 16 vCPUs (AMD EPYC).", "r²SCAN+rVV10 single point with independent-particle optics (50 atoms, 25 k-points, 1 k-point for the optics, 78 empty bands): 34 s on 16 vCPUs (AMD EPYC).", "Together these used 49 vCPU-minutes."]}}